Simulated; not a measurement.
{"material": "amorphous Si₆₅Y₂₄Al₁₁ oxide", "nominal_atomic_percent": {"Al": 3.89, "O": 64.6, "Si": 23.01, "Y": 8.5}, "how_its_cells_were_made": "The learned potential PET-MAD-S 1.6 cooled 6 melts of about 98 atoms (starting temperature 3800 to 4200 K) at 84 to 91 K/ps, with its pressure corrected to DFT's, to 45% of their starting temperature, and then to 300 K in a few ps. VASP, in r²SCAN+rVV10 without spin, then relaxed each glass's atoms and volume at 0 K. Springs kept the hot anions from pairing. So fast a quench leaves more disorder than a real glass has, and the composition may really crystallise or unmix.", "cell": "Number 6 of 6. One cell's values scatter about the glass's.", "atoms_in_the_cell": {"Al": 4, "O": 62, "Si": 22, "Y": 8}, "structure": {"method": "A learned potential's quench, last relaxed in r²SCAN+rVV10 by our DFT code.", "cubic_cell_side_angstrom": 10.908, "positions_angstrom": {"Al": [[3.73, 9.7, 0.24], [1.15, 10.83, 8.21], [9.1, 6.33, 5.49], [6.69, 9.9, 0.34]], "O": [[7.89, 0.26, 7.33], [9.88, 9.11, 2.56], [1.46, 7.15, 10.16], [7.7, 5.78, 4.52], [8.59, 6.52, 7.14], [8.02, 10.37, 1.3], [9.47, 2.75, 0.32], [2.33, 10.61, 0.57], [7.3, 2.38, 8.76], [3.15, 5.4, 7.97], [6.16, 3.66, 0.3], [5.55, 4.48, 7.81], [9.31, 1.62, 5.42], [0.24, 0.45, 6.85], [1.26, 8.44, 3.22], [4.83, 6.03, 10.29], [7.85, 3.75, 6.57], [9.79, 0.99, 2.53], [5.98, 10.07, 3.95], [6.84, 1.47, 5.22], [9.86, 2.51, 7.84], [7.7, 5.85, 1.91], [6.62, 8.28, 5.83], [4.09, 1.91, 0.19], [0.68, 4.62, 8.29], [9.82, 3.77, 2.66], [4.28, 0.93, 3.39], [5.12, 10.31, 1.37], [2.63, 3.85, 10.38], [6.85, 0.01, 9.84], [1.61, 5.35, 5.89], [2.8, 0.19, 7.67], [1.16, 4.4, 3.6], [3.47, 3.66, 1.97], [7.72, 2.56, 2.3], [0.68, 4.76, 0.91], [7.47, 8.07, 3.33], [0.71, 2.83, 5.75], [3.67, 9.15, 3.37], [9.92, 7.13, 9.33], [10.01, 7.64, 4.79], [5.43, 6.33, 3.22], [1.06, 7.15, 7.6], [3.95, 4.0, 5.81], [4.49, 9.26, 6.91], [8.3, 10.11, 4.95], [4.23, 9.79, 9.51], [0.95, 1.11, 9.56], [5.6, 3.39, 3.85], [9.98, 4.8, 5.24], [5.33, 0.74, 7.82], [7.47, 6.32, 9.74], [3.21, 8.23, 1.04], [10.62, 10.69, 0.54], [1.39, 2.04, 0.93], [4.67, 6.56, 6.18], [10.55, 6.42, 2.6], [8.9, 4.55, 8.99], [6.18, 8.3, 10.86], [0.59, 9.35, 8.9], [5.83, 7.57, 8.3], [2.74, 6.47, 2.65]], "Si": [[5.39, 7.91, 6.8], [1.59, 5.64, 7.5], [8.07, 0.58, 5.74], [0.53, 7.77, 9.03], [7.12, 9.08, 4.51], [10.63, 7.9, 3.34], [2.7, 8.08, 2.6], [9.55, 10.45, 1.75], [5.99, 7.08, 9.84], [9.27, 2.39, 1.89], [8.41, 3.31, 7.95], [4.39, 5.11, 6.93], [7.01, 6.5, 3.19], [4.18, 10.4, 8.04], [2.85, 2.8, 0.74], [0.13, 4.89, 2.4], [10.55, 1.85, 6.48], [8.75, 6.23, 8.68], [4.71, 10.32, 3.02], [6.87, 0.8, 8.49], [0.6, 4.34, 5.14], [1.08, 0.55, 0.19]], "Y": [[7.87, 3.54, 4.45], [4.79, 3.77, 9.64], [0.35, 3.36, 9.94], [5.53, 2.34, 1.9], [3.92, 4.99, 3.76], [4.8, 1.98, 5.31], [8.0, 4.56, 0.36], [2.73, 6.04, 0.4]]}}, "density": {"method": "The volume that VASP's r²SCAN+rVV10 gave after the learned potential's quench.", "known_error": "It was 4% from the measured density (root mean square) in 45 oxide glasses and dense films.", "g_per_cm3": 3.11}, "thermal_conductivity": {"method": "Calculated by the harmonic theory of Allen and Feldman, in r²SCAN+rVV10 without spin, by our plane-wave PAW DFT code. That relaxed the cell's atoms again at its volume, to 0.003 eV/Å, and found its force constants by perturbation theory, at 500 eV and Γ. They were interpolated to 4×4×4 wavevectors, with the long-ranged forces of the Born charges. A mode's diffusivity sums its couplings to the others by the heat flux, and we gave that sum's delta function a Gaussian's standard deviation of 1.4 meV, which is four spacings of the lower half of the modes. The modes have Bose–Einstein statistics, and the structure is frozen at every temperature. Anharmonicity, the long free paths of sound waves, any electrons' heat and a film's interfaces are left out.", "known_error": "It usually reads low, and it failed its check on films. For about 55 bulk oxide glasses at room temperature, it gave a median 0.8 of the measured value, and 0.65 to 1.1 for eight in ten. About a quarter of those were measured as diffusivities, which we multiplied by our own heat capacities. For 19 oxide and nitride films the median was 0.8 too, but that range was 0.5 to 1.6, and it predicted the changes between one laboratory's films no better than assuming none. In–Zn and In–Ga–Zn oxides read 0.45 to 0.75, and no oxide of Hf or Zr could be checked. Other temperatures are nearly unchecked, and the cold values can be much lower still, as Si₃N₄'s was at 100 K.", "at_300_k_w_per_m_k": 0.794, "along_x_y_and_z_at_300_k_w_per_m_k": [0.793, 0.903, 0.686], "by_temperature_w_per_m_k": {"100 K": 0.392, "150 K": 0.548, "200 K": 0.657, "250 K": 0.736, "300 K": 0.794, "400 K": 0.874, "500 K": 0.923, "600 K": 0.955}}, "dielectric_response": {"method": "Perturbation theory in r²SCAN+rVV10 by our DFT code, on a shifted 2×2×2 mesh, with the ions' part from the harmonic modes at Γ. One soft mode can dominate that part in a cell.", "known_error": "These weren't themselves checked against measurements. In 356 oxide cells both constants were a median 2% above those of a method in VASP, whose static constant erred by about 25% against measured oxides. That one was 1.6 to 1.8 times too high for five of nine films with much La or Zr, and only 0.4 to 0.6 of the four highest measured constants, those of Nb₂O₅, SrTa₂O₆, LaLuO₃ and a bismuth borate.", "electronic_dielectric_constant": 2.63, "static_dielectric_constant": 7.02, "mean_born_charges_e": {"Al": 2.86, "O": -1.79, "Si": 3.24, "Y": 3.5}}, "run_times": ["r²SCAN+rVV10 relaxation, perturbation theory with a field and Allen–Feldman sums in our DFT code (96 atoms): 407 s on 16 vCPUs (AMD EPYC)."]}